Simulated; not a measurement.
{"formula": "BaTaSe3", "space_group": "P6_3/mmc", "property": "pair of antisites", "of": {"defect": "Ba and Ta on each other's sites", "charge": 0}, "method": {"name": "r²SCAN+rVV10 supercell, relaxed in a fixed cell", "program": "dft", "known_error": "It wasn't checked against measurement; in our tests larger cells changed it by up to 0.52 eV, and may change it by more where the two atoms aren't neighbours or leave their sites."}, "notes": ["The values leave out spin–orbit coupling."], "caution": "Some of these results are doubtful; see the notes after them.", "values": {"energy_to_exchange_two_nearby_atoms_eV": null}, "structure": {"cell": {"a": 7.178, "c": 5.85}, "sites": [["Ba", "2c", "1/3", "2/3", 0.25], ["Ta", "2a", 0, 0, 0], ["Se", "6h", 0.8265, 0.653, 0.25]], "relaxed_in": "r²SCAN+rVV10", "starting_structure": "a calculated one from the Materials Project"}, "ground_state": {"method": "r²SCAN+rVV10", "program": "dft", "energy_above_hull_meV_per_atom": 0, "magnetic_order": "none"}, "notes_on_the_results": {"notes": ["Its energy isn't settled. Of the 27 atoms over 5.1 Å away, it moves 1 by more than the 0.5 Å that is allowed. The largest such move is Ba's 0.52 Å, so the supercell may be too small for it, or the crystal unstable. In a supercell of 60 atoms that repeats every 11.7 Å, the calculation gave 6.52 eV for the exchange of Ba–Ta (4.39 Å). A lone swap's energy in this crystal may be very different, so nothing here counts as a value. A learned potential (PET-OMat) gave DFT its first guess."]}, "run_times": {"this_property": ["The learned potential PET-OMat, relaxations of a supercell with an antisite pair (60 atoms, 1 defect position): 54 s on 16 vCPUs (AMD EPYC).", "r²SCAN+rVV10 relaxation in a fixed cell, 3 runs (60 atoms, 3×3×3 k-mesh): from 2.9 min (9 steps) to 12 min (23 steps) on 16 vCPUs (Intel Xeon), summing to 19 min.", "r²SCAN+rVV10 single point, 7 runs: from 15 s (10 atoms, 750 k-points) to 5.9 min (60 atoms, 3×3×3 k-mesh, spin-polarised) on 16 vCPUs (Intel Xeon), summing to 29 min.", "r²SCAN+rVV10 single point (10 atoms, 162 k-points): 15 s on 4 vCPUs (Intel Xeon).", "Together these used 13 vCPU-hours.", "Its runs, timed or not, include those on the perfect crystal."]}}